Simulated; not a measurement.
{"formula": "Ba2NpO3N", "space_group": "Immm", "property": "magnetic ordering temperature, exchange couplings and magnons", "method": {"name": "r²SCAN fit to collinear orders' energies, with a classical Monte Carlo", "program": "The DFT code and UppASD 6.0.2", "known_error": "Our tests had too few crystals with such spins to give its error."}, "notes": ["The couplings are from the energies of collinear orders, with the relaxed crystal held. 16 runs were made, in cells of up to 28 atoms. The k-meshes have 36 to 100 points. The order's distortion, which is averaged out of the structure, is left out of these runs too. It lowers the calculated order, so the model can understate that order's stability and its ordering temperature.", "The Curie–Weiss temperature is much rougher than an ordering temperature, and can have the wrong sign where couplings compete.", "With the same couplings, quantum spins S would have mean-field and Curie–Weiss temperatures (S + 1)/S times as large as these classical ones.", "The remaining notes are on the crystal's structure and ground state.", "A partly filled 5f shell has several states in r²SCAN, and a calculation can end in one that is up to 0.1 eV per atom above the lowest, with another gap and another ranking of the magnetic orders.", "The ground state's moments on neptunium are the spins alone, without the orbital moments that spin–orbit coupling brings. The real moments on neptunium, and their order, may be quite different, or they may vanish.", "r²SCAN puts the filled 5f levels of neptunium too high and the empty ones too low, so the real gap may be much wider than r²SCAN's, as it was by 1.5 to 2 eV in our tests of three dioxides.", "With spin–orbit coupling a gap in r²SCAN is usually too narrow, so it needn't be nearer the real one than the gap without.", "r²SCAN can choose the wrong magnetic order, or give one to a crystal that really has none."], "caution": "Some of these results are doubtful; see the notes after them.", "structure": {"cell": {"a": 4.234, "b": 4.449, "c": 13.597}, "sites": [["Ba", "4i", 0, 0, 0.3526], ["Np", "2a", 0, 0, 0], ["O", "2d", 0.5, 0, 0.5], ["O", "4i", 0, 0, 0.1616], ["N", "2b", 0, 0.5, 0.5]], "relaxed_in": "r²SCAN", "starting_structure": "a calculated one from the Alexandria database"}, "values": {"neel_temperature_K": null}, "ground_state": {"method": "r²SCAN", "program": "dft", "energy_above_hull_meV_per_atom": 11, "magnetic_order": "antiferromagnetic"}, "notes_on_the_results": {"notes": ["The fit is too poor for any of the figures below to be given as a value. Such a misfit comes from couplings of more than two spins, from orbitals that are filled differently in different orders, or from longer couplings than could be fitted.", "They are fitted to E = −Σ J e·e over pairs of unit vectors, so a positive J favours parallel spins. There are 5 couplings, out to 8.5 Å, which take in those of longer bonds. Of the couplings, 4 are too small to tell from none, and taken as none. The fit misses the energies by 6.8 meV per spin, where those energies span 56 meV per spin. The spins are Np 2.0 μB, by the orders' net moments. Spin–orbit coupling is left out, and the functional describes the f moments of Np badly, so what follows may be far from the truth.", "The chief couplings in meV, each with the first atom's number of such neighbours and how their spins lie: Np–Np −23.0 (2 at 4.23 Å, opposed).", "All of one atom's couplings add up to: Np +45.9 meV. In such a sum each counts as positive where it favours this order. In the model, parallel spins lie 46 meV per spin above this order, with the structure held.", "In the model this order is stable against every small turn, so no spiral, canting or other order lies lower.", "In a classical Monte Carlo (UppASD) it orders at 5.9 K, against 178 K in mean field. Its couplings of over a twentieth of the strongest join the spins only into chains. The Monte Carlo's figure then rests on what little holds the order together, and on the shape of the sample that was simulated, so it isn't given as a value. Whether and where the real crystal orders would also depend on quantum fluctuations and on the anisotropy, which is left out. The Curie–Weiss temperature is −178 K for these classical spins.", "Magnons, by UppASD's linear spin-wave theory without anisotropy: their band is 46 meV wide, and long waves travel at 30 km/s in the fastest direction. The long waves' speed in the slowest direction couldn't be settled.", "The remaining notes are on the crystal's structure and ground state.", "In its magnetic order, a distortion shifts atoms by up to 0.04 Å, which is averaged out in the structure that is given."]}, "run_times": {"this_property": ["r²SCAN single point, 14 runs (spin-polarised): from 24 s (14 atoms, 90 k-points) to 5.3 min (28 atoms, 36 k-points) on 16 vCPUs (Intel Xeon), summing to 28 min.", "r²SCAN single point, 2 runs (14 atoms, 100 k-points, spin-polarised): 39 to 56 s each on 4 vCPUs (Intel Xeon).", "UppASD, classical Heisenberg Monte Carlo temperature scan with the model's ground state and spin waves (2 spins and 2 couplings per cell, supercells of some thousands of spins): 23 s on 16 vCPUs (AMD EPYC).", "Together these used 7.6 vCPU-hours."]}}